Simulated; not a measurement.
{"material": "amorphous SiO₂/largely crystalline HfO₂ with an oxide layer of 75% Nb and 25% Sc", "family": "dipole layers between amorphous silica and largely crystalline hafnia", "design": {"dopant": "Sc", "codopant": "Nb", "share": 75}, "added_cations_1e14_per_cm2": {"Nb": 5.44, "Sc": 1.81}, "method": "Learned potentials made this structure. NEP89 quenched the two films, and PET-MAD relaxed them, and then, with every mass set to 25 u, melted the middle of the stack at 5000 K, held it at 3200 K for 4.5 ps, cooled it to 1400 K in 9 ps and then to 100 K, and relaxed it. r²SCAN at 500 eV (PAW, Γ point, dipole correction) then relaxed it for up to 12 steps, towards 0.12 eV/Å. Atoms tagged 0 stayed where the potentials put them, and those tagged 2 moved as one body. The undoped stacks' and crystalline oxides' values were calculated beforehand in the DFT code, with the same PAW files. A threshold shift is the vacuum step of a blank, which is the same stack with a layer of HfO₂, less this stack's.", "check_against_measurements": "This method missed its check: for six elements, differences between mean shifts were 0.32 V off, where 0.25 was allowed and predicting no change gives 0.44. That supports a large change's direction, and not its size. The other quantities are unchecked. No measured shift was compared for Nb. Measured with Sc alone, in other stacks: −0.05 V for a whole film of its oxide, with fixed charge taken out (Adachi et al., ECS Transactions 11(4), 157, 2007).", "limits": "There is no silicon channel, gate metal or fixed charge, and the layer was put at the interface by hand. The potentials have no explicit long-range electrostatics. PET-MAD's energies favour large dipoles more than r²SCAN's do, so it probably exaggerates differences between layers. The slab's free faces can set its gap. The melt's height is fixed by an assumed volume for each oxide, which the added thickness mostly repeats.", "note": "This is one small glass. Its step scatters from glass to glass by 0.6 to 1.2 V, depending on the layer, so only the mean of many is a prediction. A state's shares are as the DFT code divides it among the atoms, and another division would give other shares.", "zero_of_the_shifts": "The blank only adds HfO₂ to HfO₂, which should shift nothing, yet its vacuum step lies 0.26 ± 0.05 V from that of the stack with no layer, for an unknown cause. So the zero of these shifts is unsure by about that much, and those from the blank were mostly more negative than the measured ones. This layer's mean shift is negative from the blank and positive from the stack with no layer, so the calculation doesn't show which way it moves a threshold.", "threshold_shift_of_all_cells_V": {"mean": -0.205, "standard_error": 0.066, "cells": 126, "mean_from_the_stack_with_no_layer": 0.056}, "r2SCAN": {"vacuum_step_hafnia_less_silica_eV": -1.361, "slab_gap_eV": 3.217, "highest_filled_state_shares": {"Si": 0.0, "O": 0.94, "Hf": 0.06, "Nb": 0.0, "Sc": 0.0}, "lowest_empty_state_shares": {"Si": 0.01, "O": 0.3, "Hf": 0.02, "Nb": 0.58, "Sc": 0.09}, "threshold_shift_V": 0.12, "largest_force_left_eV_per_angstrom": 0.112, "dopants": {"Nb": {"effective_coordination_number": 4.53, "oxygen_bond_angstrom": 1.914, "share_of_its_oxygens_on_Si": 0.41, "share_of_its_oxygens_on_Hf": 0.52}, "Sc": {"effective_coordination_number": 4.89, "oxygen_bond_angstrom": 2.094, "share_of_its_oxygens_on_Si": 0.36, "share_of_its_oxygens_on_Hf": 0.45}}, "Si_O_Si_bridges": 38, "oxygens_on_one_Si": 20, "O_O_bonds": 0}, "structure_from_the_learned_potentials": {"cell_angstrom": [10.5, 10.5, 30.0], "elements": "Si Si O O O O Si Si O Si Si Si O O Si O O O O O Si Si Si O Si Si O O Si Si O Si O O O O O Si Si O O O O O O O O O O O Si O Si O O O Si O O O Si O O O O O O O O Si Si O O O O O Hf Hf Hf O O O Hf O O O O O Hf O Hf O Hf O O O O Hf O O Hf O Hf Hf Hf O O Hf Hf O Hf O O O O O Hf O O O O O Hf Hf Hf O Hf O Hf O O O O O O Hf O O O O O Hf O Hf O Nb O Nb O O Nb Nb O Sc O Sc O O Nb O O O O O O O Nb O O O", "tags": "11101110100010000010101010011111000100001110011001001010010111100110010111211111121212222121212112221222111211222212111221212112221111222222112111111111111111111111111111", "positions_angstrom": [[3.075, 10.208, 13.09], [8.114, 1.138, 9.476], [1.535, 5.804, 9.917], [2.651, 1.291, 7.47], [4.183, 9.182, 13.667], [9.814, 9.248, 11.974], [4.59, 7.654, 14.202], [8.625, 1.405, 6.361], [0.136, 7.124, 13.419], [2.862, 2.906, 7.401], [1.826, 6.92, 8.754], [10.411, 3.842, 6.311], [7.413, 5.949, 16.221], [6.499, 3.457, 7.634], [7.624, 4.631, 7.678], [4.256, 3.054, 6.479], [7.015, 5.874, 6.854], [8.949, 10.359, 5.938], [8.094, 7.442, 12.882], [7.37, 8.236, 5.813], [9.394, 0.344, 12.023], [3.783, 0.12, 7.508], [3.855, 3.869, 10.323], [3.461, 9.398, 6.477], [7.914, 6.708, 11.411], [7.291, 8.768, 9.019], [8.755, 1.414, 8.004], [1.121, 7.235, 16.104], [0.218, 8.328, 16.816], [6.992, 4.038, 10.358], [2.765, 10.078, 11.483], [3.888, 6.691, 11.658], [2.096, 7.242, 5.608], [6.136, 8.044, 8.129], [7.091, 1.838, 5.875], [4.052, 7.998, 10.718], [9.135, 4.276, 7.224], [0.604, 6.722, 6.095], [6.324, 7.329, 6.665], [3.176, 3.6, 8.859], [2.922, 3.1, 11.378], [0.048, 1.199, 12.832], [7.658, 2.531, 10.213], [7.843, 4.937, 9.242], [9.776, 2.42, 5.729], [7.374, 7.842, 10.366], [1.726, 8.35, 9.596], [1.421, 3.504, 6.894], [3.222, 7.095, 7.93], [7.188, 5.23, 11.523], [3.409, 7.758, 6.452], [8.639, 8.682, 8.06], [9.454, 8.3, 13.245], [4.869, 7.239, 5.944], [2.877, 7.66, 18.759], [10.0, 7.893, 5.83], [8.78, 8.806, 6.411], [3.375, 6.859, 14.901], [7.026, 10.352, 9.267], [6.003, 1.212, 18.587], [4.396, 7.652, 18.107], [5.451, 3.556, 10.22], [4.972, 6.813, 12.839], [5.224, 0.85, 7.283], [3.758, 9.966, 8.969], [9.204, 1.593, 15.479], [3.997, 5.45, 10.679], [0.204, 5.249, 5.474], [0.657, 6.54, 7.712], [3.057, 9.147, 10.174], [5.748, 2.313, 6.762], [9.318, 0.677, 10.448], [1.005, 0.662, 19.483], [6.285, 2.554, 20.823], [7.911, 2.506, 24.52], [3.729, 9.863, 20.121], [7.128, 7.701, 20.28], [4.687, 4.238, 20.389], [3.473, 7.732, 20.787], [5.157, 7.71, 19.563], [3.6, 5.827, 20.88], [2.661, 6.011, 24.514], [9.824, 3.362, 16.669], [10.353, 2.509, 24.463], [0.219, 4.684, 15.561], [7.913, 6.005, 24.515], [2.654, 9.51, 24.518], [10.307, 7.762, 22.506], [9.058, 7.758, 24.093], [0.723, 9.875, 16.485], [6.471, 9.506, 22.993], [3.417, 1.288, 13.413], [9.058, 0.755, 24.095], [0.943, 2.796, 17.645], [7.584, 4.253, 22.703], [9.076, 9.313, 20.476], [1.563, 8.92, 20.769], [3.805, 0.757, 24.093], [5.057, 0.756, 22.508], [7.586, 0.754, 22.707], [9.687, 0.755, 20.263], [5.058, 7.755, 22.506], [3.805, 7.759, 24.09], [3.807, 4.258, 24.095], [5.131, 0.773, 20.39], [6.392, 9.586, 20.923], [6.063, 4.283, 18.829], [1.221, 6.011, 22.987], [7.594, 0.64, 14.767], [9.29, 4.096, 18.548], [6.471, 6.005, 22.992], [7.585, 7.757, 22.705], [5.057, 4.256, 22.51], [10.308, 0.757, 22.507], [3.747, 2.315, 20.484], [10.354, 6.01, 24.46], [1.573, 5.978, 14.664], [7.235, 7.97, 18.269], [5.006, 6.39, 17.327], [2.335, 7.762, 22.699], [2.336, 0.76, 22.702], [1.063, 3.088, 20.481], [6.47, 2.503, 22.993], [7.561, 2.705, 19.052], [1.218, 9.511, 22.988], [8.744, 1.174, 18.611], [2.25, 9.786, 18.753], [10.349, 9.511, 24.462], [1.222, 2.51, 22.99], [2.66, 2.51, 24.519], [0.418, 8.392, 18.428], [1.696, 9.871, 13.897], [0.855, 6.01, 20.852], [8.9, 2.678, 20.685], [5.096, 9.506, 24.46], [9.058, 4.255, 24.09], [5.102, 2.506, 24.467], [5.104, 6.01, 24.466], [7.906, 9.506, 24.526], [2.336, 4.259, 22.703], [3.274, 4.062, 18.773], [10.019, 4.452, 20.401], [10.308, 4.256, 22.505], [10.384, 7.768, 20.305], [9.477, 6.428, 10.973], [0.424, 0.43, 14.838], [5.605, 3.392, 13.137], [0.682, 6.023, 11.591], [2.852, 4.002, 14.095], [1.32, 1.932, 14.993], [2.259, 2.563, 18.97], [6.163, 4.757, 16.96], [9.183, 8.005, 16.415], [5.213, 0.374, 16.99], [4.358, 9.095, 17.343], [1.732, 2.743, 12.898], [3.187, 1.008, 18.009], [5.693, 1.371, 15.186], [4.466, 2.861, 14.283], [0.586, 4.478, 12.495], [8.871, 6.447, 20.177], [7.027, 9.893, 16.24], [2.391, 6.65, 12.39], [7.544, 3.347, 16.937], [6.378, 5.979, 20.968], [7.971, 0.612, 12.809], [7.318, 7.899, 16.462], [5.923, 7.834, 15.082], [4.938, 3.895, 15.894], [9.262, 9.475, 14.4]]}, "structure_after_r2SCAN": {"cell_angstrom": [10.5, 10.5, 30.0], "elements": "Si Si O O O O Si Si O Si Si Si O O Si O O O O O Si Si Si O Si Si O O Si Si O Si O O O O O Si Si O O O O O O O O O O O Si O Si O O O Si O O O Si O O O O O O O O Si Si O O O O O Hf Hf Hf O O O Hf O O O O O Hf O Hf O Hf O O O O Hf O O Hf O Hf Hf Hf O O Hf Hf O Hf O O O O O Hf O O O O O Hf Hf Hf O Hf O Hf O O O O O O Hf O O O O O Hf O Hf O Nb O Nb O O Nb Nb O Sc O Sc O O Nb O O O O O O O Nb O O O", "tags": "11101110100010000010101010011111000100001110011001001010010111100110010111211111121212222121212112221222111211222212111221212112221111222222112111111111111111111111111111", "positions_angstrom": [[3.282, 10.017, 13.079], [8.164, 1.105, 9.484], [1.626, 5.791, 9.906], [2.651, 1.291, 7.47], [4.396, 9.002, 13.671], [9.992, 9.119, 11.859], [4.847, 7.452, 14.104], [8.625, 1.405, 6.361], [0.273, 6.992, 13.296], [2.862, 2.906, 7.401], [1.826, 6.92, 8.754], [10.411, 3.842, 6.311], [7.762, 5.645, 16.06], [6.499, 3.457, 7.634], [7.624, 4.631, 7.678], [4.256, 3.054, 6.479], [7.015, 5.874, 6.854], [8.949, 10.359, 5.938], [8.225, 7.383, 12.814], [7.37, 8.236, 5.813], [9.581, 0.216, 11.93], [3.783, 0.12, 7.508], [3.948, 3.744, 10.287], [3.461, 9.398, 6.477], [7.99, 6.638, 11.359], [7.291, 8.768, 9.019], [8.755, 1.414, 8.004], [1.42, 7.018, 15.896], [0.485, 8.048, 16.646], [7.055, 3.984, 10.362], [2.936, 9.946, 11.488], [3.99, 6.586, 11.575], [2.096, 7.242, 5.608], [6.136, 8.044, 8.129], [7.091, 1.838, 5.875], [4.084, 7.86, 10.586], [9.135, 4.276, 7.224], [0.604, 6.722, 6.095], [6.324, 7.329, 6.665], [3.176, 3.6, 8.859], [3.09, 2.887, 11.327], [0.268, 1.029, 12.727], [7.783, 2.506, 10.248], [7.843, 4.937, 9.242], [9.776, 2.42, 5.729], [7.448, 7.8, 10.339], [1.73, 8.347, 9.592], [1.421, 3.504, 6.894], [3.222, 7.095, 7.93], [7.242, 5.169, 11.525], [3.409, 7.758, 6.452], [8.639, 8.682, 8.06], [9.624, 8.18, 13.131], [4.869, 7.239, 5.944], [3.198, 7.284, 18.591], [10.0, 7.893, 5.83], [8.78, 8.806, 6.411], [3.705, 6.576, 14.816], [7.026, 10.352, 9.267], [6.281, 0.868, 18.406], [4.719, 7.311, 17.945], [5.54, 3.446, 10.154], [5.157, 6.73, 12.666], [5.224, 0.85, 7.283], [3.758, 9.966, 8.969], [9.462, 1.353, 15.369], [4.074, 5.309, 10.659], [0.204, 5.249, 5.474], [0.657, 6.54, 7.712], [3.113, 9.069, 10.139], [5.748, 2.313, 6.762], [9.411, 0.584, 10.369], [1.31, 0.297, 19.334], [6.627, 2.165, 20.649], [8.246, 2.119, 24.346], [4.038, 9.5, 19.953], [7.447, 7.332, 20.11], [5.032, 3.858, 20.211], [3.79, 7.335, 20.62], [5.475, 7.363, 19.404], [3.93, 5.433, 20.714], [2.996, 5.624, 24.339], [10.184, 3.087, 16.489], [10.688, 2.122, 24.289], [0.552, 4.446, 15.424], [8.248, 5.618, 24.341], [2.99, 9.123, 24.343], [10.642, 7.374, 22.332], [9.393, 7.371, 23.918], [0.944, 9.62, 16.379], [6.806, 9.119, 22.818], [3.62, 1.087, 13.396], [9.394, 0.368, 23.921], [1.277, 2.487, 17.5], [7.919, 3.865, 22.529], [9.402, 8.911, 20.354], [1.887, 8.52, 20.592], [4.14, 0.37, 23.919], [5.392, 0.369, 22.334], [7.921, 0.366, 22.532], [9.988, 0.353, 20.113], [5.393, 7.368, 22.332], [4.14, 7.372, 23.916], [4.142, 3.871, 23.92], [5.454, 0.39, 20.218], [6.719, 9.221, 20.75], [6.417, 3.924, 18.662], [1.557, 5.624, 22.812], [7.826, 0.421, 14.689], [9.612, 3.713, 18.382], [6.806, 5.618, 22.817], [7.92, 7.37, 22.53], [5.392, 3.869, 22.336], [10.644, 0.37, 22.333], [4.076, 1.938, 20.319], [10.689, 5.623, 24.286], [1.909, 5.719, 14.502], [7.581, 7.65, 18.117], [5.4, 6.084, 17.172], [2.67, 7.374, 22.524], [2.671, 0.373, 22.527], [1.405, 2.733, 20.311], [6.805, 2.116, 22.819], [7.891, 2.309, 18.873], [1.554, 9.123, 22.813], [9.003, 0.721, 18.483], [2.552, 9.416, 18.61], [10.684, 9.123, 24.288], [1.557, 2.122, 22.815], [2.995, 2.123, 24.344], [0.717, 8.03, 18.254], [1.897, 9.642, 13.845], [1.181, 5.63, 20.685], [9.232, 2.287, 20.509], [5.431, 9.119, 24.286], [9.393, 3.867, 23.916], [5.437, 2.119, 24.292], [5.439, 5.623, 24.292], [8.242, 9.119, 24.351], [2.671, 3.872, 22.529], [3.636, 3.683, 18.59], [10.347, 4.067, 20.236], [10.643, 3.868, 22.33], [10.698, 7.377, 20.13], [9.547, 6.27, 10.94], [0.632, 0.206, 14.772], [5.836, 3.124, 12.979], [0.761, 5.919, 11.588], [3.097, 3.797, 14.011], [1.509, 1.739, 14.914], [2.592, 2.204, 18.808], [6.536, 4.435, 16.806], [9.458, 7.739, 16.212], [5.437, 0.062, 16.821], [4.657, 8.741, 17.177], [1.904, 2.563, 12.846], [3.474, 0.635, 17.831], [5.925, 1.129, 15.071], [4.721, 2.64, 14.169], [0.816, 4.363, 12.494], [9.197, 6.062, 19.988], [7.264, 9.605, 16.095], [2.534, 6.524, 12.381], [7.876, 3.004, 16.756], [6.702, 5.601, 20.792], [8.169, 0.462, 12.732], [7.594, 7.595, 16.307], [6.221, 7.557, 14.918], [5.255, 3.642, 15.758], [9.484, 9.336, 14.301]]}, "run_times": ["melt and quench of 2 cells with the learned potential PET-MAD, 64 runs (170 atoms): 2,147 to 6,907 s each on 4 vCPUs (AMD EPYC, Intel Xeon).", "r²SCAN relaxation, 126 runs (170 atoms): 148 to 974 s each on 16 vCPUs (AMD EPYC, Intel Xeon).", "HSE06 single point, 4 runs (170 atoms): 543 to 800 s each on 16 vCPUs (AMD EPYC, Intel Xeon)."]}